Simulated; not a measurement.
{"formula": "IBrCl2", "space_group": "P-1", "property": "spin–orbit splittings at the band edges", "method": {"name": "r²SCAN with spin–orbit coupling", "program": "dft", "known_error": "In our tests on 11 semiconductors with no atom heavier than tellurium, r²SCAN's split-off energies were typically 5% under the measured ones (in Carrier and Wei, arXiv:cond-mat/0403409), while its gaps are usually too narrow, and its spin splittings have had only one test against measurement (Sakano et al., arXiv:1205.3005)."}, "notes": ["The bands, and so the gap, were made self-consistent with spin–orbit coupling, with no atom moved.", "The crystal has an inversion, which with time reversal keeps every level twofold, so no band's spins are split.", "Coordinates of k are in the reciprocal axes of the conventional cell."], "caution": "The crystal's structure or ground state is in some doubt; see the notes after the results.", "structure": {"cell": {"a": 5.419, "b": 5.735, "c": 8.548, "alpha": 73.89, "beta": 78.53, "gamma": 82.03}, "sites": [["I", "2i", 0.1888, 0.5072, 0.1794], ["Br", "2i", 0.238, 0.2317, 0.4597], ["Cl", "2i", 0.1236, 0.789, 0.8606], ["Cl", "2i", 0.4714, 0.7876, 0.1909]], "relaxed_in": "r²SCAN+rVV10", "starting_structure": "a calculated one, made by putting other elements into a structure from the Materials Project or the Crystallography Open Database and relaxing it with the learned potential PET-OMat"}, "values": {"r²SCAN_gap_without_the_coupling_eV": 1.6, "r²SCAN_gap_with_the_coupling_eV": 1.58, "valence_top_at": "zone-boundary point k = (0.5, 0, 0.5)", "conduction_bottom_at": "near k = (0.19, 0.34, −0.21)", "valence_spin_splitting_meV": 0, "valence_spin_splitting_coefficient_α_eV_Å": 0, "conduction_spin_splitting_meV": 0, "conduction_spin_splitting_coefficient_α_eV_Å": 0}, "ground_state": {"method": "r²SCAN+rVV10", "program": "dft", "energy_above_hull_meV_per_atom": 1, "magnetic_order": "none"}, "notes_on_the_results": {"notes": ["Without the coupling, neither edge is a threefold level that lies clear of the other bands, so no split-off energy is given.", "The remaining notes are on the crystal's structure and ground state.", "In our tests on crystals of molecules, so narrow a gap in r²SCAN+rVV10 was typically 25 to 40% narrower than HSE06's, which may itself be too narrow."]}, "run_times": {"this_property": ["r²SCAN single point (8 atoms, 48 k-points): 10 s on 4 vCPUs (Intel Xeon).", "r²SCAN single point (8 atoms, 168 k-points): 11 s on 16 vCPUs (Intel Xeon).", "r²SCAN single point with band energies (8 atoms, 48 k-points, bands at 154 k-points): 8 s on 16 vCPUs (Intel Xeon).", "r²SCAN single point with band energies (8 atoms, 48 k-points, bands at 38 k-points): 15 s on 4 vCPUs (Intel Xeon).", "r²SCAN+SOC single point with band energies (8 atoms, 48 k-points, with a search for the band edges over many further k-points): 31 s on 16 vCPUs (Intel Xeon).", "Together these used 15 vCPU-minutes."]}}